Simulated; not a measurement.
{"material": "amorphous SiO₂/largely crystalline HfO₂ with an oxide layer of 75% Sc and 25% Ba", "family": "dipole layers between amorphous silica and largely crystalline hafnia", "design": {"dopant": "Ba", "codopant": "Sc", "share": 75}, "added_cations_1e14_per_cm2": {"Ba": 1.81, "Sc": 5.44}, "method": "Learned potentials made this structure. NEP89 quenched the two films, and PET-MAD relaxed them, and then, with every mass set to 25 u, melted the middle of the stack at 5000 K, held it at 3200 K for 4.5 ps, cooled it to 1400 K in 9 ps and then to 100 K, and relaxed it. r²SCAN at 500 eV (PAW, Γ point, dipole correction) then relaxed it for up to 12 steps, towards 0.12 eV/Å. Atoms tagged 0 stayed where the potentials put them, and those tagged 2 moved as one body. The undoped stacks' and crystalline oxides' values were calculated beforehand in the DFT code, with the same PAW files. A threshold shift is the vacuum step of a blank, which is the same stack with a layer of HfO₂, less this stack's.", "check_against_measurements": "This method missed its check: for six elements, differences between mean shifts were 0.32 V off, where 0.25 was allowed and predicting no change gives 0.44. That supports a large change's direction, and not its size. The other quantities are unchecked. No measured shift was compared for Ba. Measured with Sc alone, in other stacks: −0.05 V for a whole film of its oxide, with fixed charge taken out (Adachi et al., ECS Transactions 11(4), 157, 2007).", "limits": "There is no silicon channel, gate metal or fixed charge, and the layer was put at the interface by hand. The potentials have no explicit long-range electrostatics. PET-MAD's energies favour large dipoles more than r²SCAN's do, so it probably exaggerates differences between layers. The slab's free faces can set its gap. The melt's height is fixed by an assumed volume for each oxide, which the added thickness mostly repeats.", "note": "This is one small glass. Its step scatters from glass to glass by 0.6 to 1.2 V, depending on the layer, so only the mean of many is a prediction. A state's shares are as the DFT code divides it among the atoms, and another division would give other shares.", "zero_of_the_shifts": "The blank only adds HfO₂ to HfO₂, which should shift nothing, yet its vacuum step lies 0.26 ± 0.05 V from that of the stack with no layer, for an unknown cause. So the zero of these shifts is unsure by about that much, and those from the blank were mostly more negative than the measured ones.", "threshold_shift_of_all_cells_V": {"mean": -0.555, "standard_error": 0.081, "cells": 128, "mean_from_the_stack_with_no_layer": -0.291}, "r2SCAN": {"vacuum_step_hafnia_less_silica_eV": -1.747, "slab_gap_eV": 4.448, "highest_filled_state_shares": {"O": 0.94, "Si": 0.0, "Hf": 0.03, "Sc": 0.03, "Ba": 0.0}, "lowest_empty_state_shares": {"O": 0.48, "Si": 0.0, "Hf": 0.52, "Sc": 0.0, "Ba": 0.0}, "threshold_shift_V": -0.03, "largest_force_left_eV_per_angstrom": 0.107, "dopants": {"Ba": {"effective_coordination_number": 6.79, "oxygen_bond_angstrom": 2.768, "share_of_its_oxygens_on_Si": 0.53, "share_of_its_oxygens_on_Hf": 0.4}, "Sc": {"effective_coordination_number": 5.02, "oxygen_bond_angstrom": 2.083, "share_of_its_oxygens_on_Si": 0.48, "share_of_its_oxygens_on_Hf": 0.6}}, "Si_O_Si_bridges": 41, "oxygens_on_one_Si": 14, "O_O_bonds": 0}, "structure_from_the_learned_potentials": {"cell_angstrom": [10.5, 10.5, 30.0], "elements": "O O Si O Si Si Si O O O O Si O O O O O O O Si O Si O Si O Si Si O O Si O Si O O O O O Si O O Si O Si Si O O Si O O O O Si Si O O O Si O Si O O O O O O O O Si O Si Si O O O O O Hf O O Hf Hf Hf O O Hf O O O O O Hf O O Hf Hf Hf Hf O O O O O Hf O Hf O O O Hf O O O O O O O Hf Hf Hf Hf Hf O Hf Hf O O O O O O Hf O O Hf O O O Hf O O Hf O O O O Sc Sc O O O Sc Ba O Ba Sc O Sc Sc O O O O O", "tags": "1010111001001001011010101001001001000011101110100000010011100111011000101121211111112112222112121211112112212112222211111121211111112111122111111111111111111111111", "positions_angstrom": [[3.461, 1.58, 10.434], [4.858, 1.587, 7.953], [5.156, 7.077, 9.772], [4.294, 5.002, 7.032], [0.627, 4.389, 11.849], [3.474, 2.758, 11.611], [1.829, 0.414, 15.498], [9.667, 4.363, 6.436], [8.791, 8.791, 8.579], [1.954, 3.42, 11.718], [9.619, 6.216, 8.099], [8.195, 3.984, 7.057], [5.056, 6.294, 11.214], [8.882, 0.385, 5.485], [7.023, 5.058, 6.701], [1.166, 5.929, 11.736], [2.601, 3.229, 6.22], [1.997, 10.413, 13.902], [8.17, 2.439, 11.156], [2.325, 1.642, 6.321], [1.35, 4.494, 16.285], [7.65, 1.052, 6.331], [5.936, 4.78, 13.235], [9.894, 7.629, 8.836], [4.592, 9.616, 12.244], [5.708, 5.776, 7.288], [1.197, 8.036, 6.56], [9.532, 7.194, 12.812], [0.794, 8.129, 8.157], [0.125, 5.529, 7.006], [5.814, 8.51, 10.08], [8.999, 10.402, 8.585], [2.305, 1.253, 7.924], [1.163, 8.569, 12.072], [0.942, 1.291, 5.578], [7.701, 0.554, 7.883], [5.988, 5.991, 8.876], [3.509, 1.893, 8.831], [6.674, 0.294, 11.007], [6.961, 8.53, 12.406], [5.781, 4.835, 11.63], [0.524, 9.231, 5.707], [5.987, 9.386, 11.439], [1.33, 8.906, 13.644], [10.327, 4.291, 13.264], [8.339, 3.732, 8.654], [2.036, 3.071, 16.412], [3.242, 3.494, 8.84], [4.696, 9.592, 7.397], [5.389, 7.23, 6.627], [7.774, 2.646, 6.278], [4.857, 0.524, 6.696], [4.173, 8.086, 7.304], [9.994, 4.192, 10.66], [3.883, 7.493, 8.798], [3.593, 0.827, 5.712], [8.442, 3.804, 10.297], [10.386, 9.072, 14.343], [0.245, 7.259, 11.753], [1.544, 5.079, 7.666], [6.196, 0.616, 5.797], [8.666, 0.346, 12.752], [7.944, 1.499, 17.691], [9.993, 7.438, 10.379], [0.556, 6.672, 5.939], [9.203, 0.345, 10.113], [4.68, 3.751, 11.147], [10.387, 0.167, 6.065], [2.803, 8.039, 6.444], [2.924, 4.26, 7.435], [8.186, 0.822, 11.291], [10.269, 0.291, 7.675], [4.989, 2.792, 21.3], [6.279, 7.596, 17.944], [6.105, 4.52, 22.692], [3.556, 5.319, 14.756], [1.83, 6.267, 23.668], [5.046, 6.229, 21.218], [5.358, 10.279, 17.689], [1.736, 6.339, 19.778], [6.706, 3.181, 17.491], [6.714, 0.259, 16.277], [8.409, 9.938, 15.627], [8.538, 8.112, 21.726], [9.515, 1.018, 23.446], [10.062, 2.878, 19.495], [3.332, 7.877, 19.811], [6.104, 1.02, 22.699], [8.301, 2.768, 23.793], [3.16, 8.018, 23.63], [6.993, 6.273, 22.073], [1.942, 2.386, 17.926], [3.905, 7.597, 16.453], [1.83, 9.764, 23.672], [4.136, 7.986, 21.813], [6.994, 2.769, 22.074], [1.537, 2.603, 19.937], [8.299, 6.262, 23.789], [7.818, 6.351, 20.185], [0.468, 0.689, 20.025], [10.459, 5.456, 19.387], [0.476, 8.111, 20.002], [9.517, 4.519, 23.433], [2.879, 9.836, 18.239], [4.492, 8.421, 18.082], [3.156, 1.016, 23.619], [0.079, 2.76, 22.73], [7.955, 7.273, 15.055], [6.994, 9.77, 22.077], [8.44, 4.466, 21.785], [2.57, 6.355, 21.795], [8.299, 9.764, 23.799], [0.078, 6.266, 22.733], [0.078, 9.764, 22.741], [6.103, 8.02, 22.7], [0.79, 4.513, 24.506], [4.032, 4.521, 21.759], [4.12, 1.029, 21.799], [9.834, 8.8, 16.46], [8.756, 4.45, 19.821], [3.808, 1.216, 17.846], [0.25, 6.869, 15.724], [9.516, 8.018, 23.442], [8.861, 8.138, 19.618], [3.158, 4.52, 23.618], [9.436, 9.709, 18.31], [5.762, 10.044, 14.726], [2.588, 9.722, 21.752], [7.896, 4.722, 18.09], [2.577, 4.451, 20.027], [2.375, 6.467, 15.817], [5.047, 9.761, 21.196], [0.79, 1.018, 24.515], [8.877, 1.0, 19.503], [2.336, 7.842, 14.294], [7.506, 2.758, 20.025], [3.113, 1.162, 19.897], [1.829, 2.765, 23.666], [0.789, 8.013, 24.513], [9.094, 7.233, 17.708], [1.778, 9.706, 19.869], [5.155, 2.516, 18.41], [8.543, 1.072, 21.669], [2.498, 2.678, 21.81], [3.949, 2.206, 13.086], [7.287, 6.307, 16.818], [4.213, 0.326, 13.769], [7.255, 4.75, 10.908], [7.69, 9.801, 20.096], [9.032, 4.726, 15.868], [4.9, 3.896, 14.823], [5.123, 7.357, 13.908], [6.02, 4.754, 16.287], [9.189, 2.333, 14.473], [8.427, 8.901, 13.646], [0.938, 10.008, 16.448], [10.3, 5.538, 17.26], [9.458, 5.924, 14.39], [1.224, 1.958, 15.463], [6.411, 2.158, 15.674], [3.617, 2.954, 16.206], [3.39, 0.468, 15.866], [1.812, 6.512, 17.831]]}, "structure_after_r2SCAN": {"cell_angstrom": [10.5, 10.5, 30.0], "elements": "O O Si O Si Si Si O O O O Si O O O O O O O Si O Si O Si O Si Si O O Si O Si O O O O O Si O O Si O Si Si O O Si O O O O Si Si O O O Si O Si O O O O O O O O Si O Si Si O O O O O Hf O O Hf Hf Hf O O Hf O O O O O Hf O O Hf Hf Hf Hf O O O O O Hf O Hf O O O Hf O O O O O O O Hf Hf Hf Hf Hf O Hf Hf O O O O O O Hf O O Hf O O O Hf O O Hf O O O O Sc Sc O O O Sc Ba O Ba Sc O Sc Sc O O O O O", "tags": "1010111001001001011010101001001001000011101110100000010011100111011000101121211111112112222112121211112112212112222211111121211111112111122111111111111111111111111", "positions_angstrom": [[3.512, 1.563, 10.426], [4.858, 1.587, 7.953], [5.166, 7.074, 9.774], [4.294, 5.002, 7.032], [0.714, 4.364, 11.802], [3.559, 2.733, 11.602], [2.025, 0.288, 15.515], [9.667, 4.363, 6.436], [8.791, 8.791, 8.579], [2.043, 3.4, 11.704], [9.619, 6.216, 8.099], [8.195, 3.984, 7.057], [5.097, 6.283, 11.218], [8.882, 0.385, 5.485], [7.023, 5.058, 6.701], [1.242, 5.902, 11.635], [2.601, 3.229, 6.22], [2.168, 10.326, 13.907], [8.19, 2.437, 11.155], [2.325, 1.642, 6.321], [1.569, 4.382, 16.289], [7.65, 1.052, 6.331], [6.046, 4.765, 13.212], [9.894, 7.629, 8.836], [4.704, 9.527, 12.286], [5.708, 5.776, 7.288], [1.197, 8.036, 6.56], [9.643, 7.16, 12.8], [0.794, 8.129, 8.157], [0.125, 5.529, 7.006], [5.864, 8.49, 10.083], [8.999, 10.402, 8.585], [2.305, 1.253, 7.924], [1.299, 8.506, 12.061], [0.942, 1.291, 5.578], [7.701, 0.554, 7.883], [5.988, 5.991, 8.876], [3.509, 1.893, 8.831], [6.739, 0.268, 11.059], [7.107, 8.495, 12.396], [5.849, 4.831, 11.612], [0.524, 9.231, 5.707], [6.09, 9.331, 11.455], [1.508, 8.82, 13.632], [10.464, 4.294, 13.243], [8.339, 3.732, 8.654], [2.275, 2.966, 16.411], [3.242, 3.494, 8.84], [4.696, 9.592, 7.397], [5.389, 7.23, 6.627], [7.774, 2.646, 6.278], [4.857, 0.524, 6.696], [4.173, 8.086, 7.304], [10.05, 4.145, 10.645], [3.883, 7.493, 8.798], [3.593, 0.827, 5.712], [8.485, 3.793, 10.289], [10.56, 8.975, 14.329], [0.332, 7.238, 11.716], [1.544, 5.079, 7.666], [6.196, 0.616, 5.797], [8.788, 0.35, 12.744], [8.197, 1.44, 17.687], [10.034, 7.477, 10.381], [0.556, 6.672, 5.939], [9.238, 0.351, 10.104], [4.763, 3.729, 11.134], [10.387, 0.167, 6.065], [2.803, 8.039, 6.444], [2.924, 4.26, 7.435], [8.248, 0.824, 11.299], [10.269, 0.291, 7.675], [5.26, 2.687, 21.316], [6.563, 7.547, 17.999], [6.375, 4.414, 22.702], [3.767, 5.254, 14.791], [2.1, 6.16, 23.679], [5.315, 6.12, 21.232], [5.602, 10.184, 17.63], [2.003, 6.223, 19.785], [6.978, 3.128, 17.484], [6.958, 0.25, 16.246], [8.64, 9.948, 15.597], [8.811, 8.007, 21.733], [9.785, 0.912, 23.457], [10.332, 2.766, 19.516], [3.604, 7.768, 19.818], [6.374, 0.913, 22.709], [8.571, 2.661, 23.803], [3.43, 7.912, 23.64], [7.263, 6.166, 22.084], [2.21, 2.297, 17.933], [4.172, 7.51, 16.45], [2.1, 9.657, 23.682], [4.406, 7.879, 21.829], [7.264, 2.663, 22.084], [1.809, 2.488, 19.942], [8.569, 6.156, 23.799], [8.082, 6.24, 20.202], [0.737, 0.565, 20.0], [10.733, 5.34, 19.412], [0.738, 8.011, 19.992], [9.787, 4.412, 23.444], [3.142, 9.725, 18.241], [4.752, 8.329, 18.079], [3.426, 0.91, 23.63], [0.349, 2.654, 22.74], [8.249, 7.318, 15.154], [7.264, 9.664, 22.087], [8.708, 4.366, 21.803], [2.842, 6.246, 21.809], [8.569, 9.658, 23.81], [0.348, 6.159, 22.743], [0.348, 9.658, 22.752], [6.373, 7.914, 22.711], [1.06, 4.407, 24.517], [4.296, 4.411, 21.768], [4.39, 0.924, 21.812], [9.996, 8.695, 16.427], [9.024, 4.338, 19.84], [4.065, 1.112, 17.846], [0.486, 6.782, 15.754], [9.786, 7.912, 23.452], [9.121, 8.041, 19.622], [3.428, 4.414, 23.629], [9.636, 9.613, 18.292], [6.004, 10.087, 14.673], [2.857, 9.616, 21.765], [8.211, 4.636, 18.091], [2.855, 4.339, 20.042], [2.598, 6.403, 15.838], [5.318, 9.654, 21.208], [1.06, 0.912, 24.526], [9.146, 0.897, 19.497], [2.52, 7.764, 14.289], [7.772, 2.666, 20.041], [3.388, 1.055, 19.897], [2.099, 2.659, 23.677], [1.059, 7.906, 24.524], [9.353, 7.126, 17.734], [2.057, 9.59, 19.877], [5.426, 2.412, 18.362], [8.823, 0.973, 21.676], [2.768, 2.562, 21.822], [4.051, 2.151, 13.054], [7.544, 6.246, 16.851], [4.385, 0.297, 13.764], [7.32, 4.769, 10.89], [7.952, 9.708, 20.118], [9.229, 4.696, 15.85], [5.135, 3.863, 14.856], [5.295, 7.312, 13.924], [6.257, 4.72, 16.322], [9.429, 2.292, 14.469], [8.587, 8.915, 13.631], [1.151, 9.846, 16.445], [10.528, 5.429, 17.279], [9.677, 5.915, 14.404], [1.432, 1.838, 15.506], [6.709, 2.16, 15.651], [3.851, 2.845, 16.162], [3.59, 0.35, 15.867], [2.081, 6.385, 17.849]]}, "run_times": ["melt and quench of 2 cells with the learned potential PET-MAD, 64 runs (163 atoms): 2,089 to 5,390 s each on 4 vCPUs (AMD EPYC, Intel Xeon).", "r²SCAN relaxation, 128 runs (163 atoms): 116 to 1,160 s each on 16 vCPUs (AMD EPYC, Intel Xeon).", "HSE06 single point, 4 runs (163 atoms): 442 to 1,558 s each on 16 vCPUs (AMD EPYC, Intel Xeon)."]}